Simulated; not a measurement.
{"formula": "PdSbTe", "space_group": "P2_13", "property": "Mössbauer parameters", "of": {"nucleus": "121Sb"}, "method": {"name": "r²SCAN", "program": "dft", "known_error": "In our tests its isomer shifts missed 16 measured ones by 0.5 mm/s on average, and its quadrupole couplings missed 83 measured ones of various elements, three of them Sb's, by 10% in the median."}, "notes": ["The parameters are for atoms at rest. Velocities are for the γ ray of 37.13 keV. The coupling is eQVzz, for the ground level's tabulated quadrupole moment Q of −543 mb (Stone, IAEA, INDC(NDS)-0833, 2021).", "The isomer shift is against InSb, from the density at the nucleus by a straight line that is fitted to the measured shifts of 16 sites. In our tests that line put InSb itself at +0.47 mm/s, and not at zero. How well it ranks similar crystals hasn't been tested.", "Spin–orbit coupling is left out, which can move the gradients at and beside Sb and Te. In our tests it moved some heavy elements' by next to nothing, and Bi's in Bi₂Se₃ by over half."], "structure": {"cell": {"a": 6.61}, "sites": [["Pd", "4a", 0.2453, 0.2453, 0.2453], ["Sb", "4a", 0.6239, 0.6239, 0.6239], ["Te", "4a", 0.8753, 0.8753, 0.8753]], "relaxed_in": "r²SCAN", "starting_structure": "a measured one from the Crystallography Open Database"}, "values": {"sites": {"Sb": {"isomer_shift_mm_per_s": -2.42, "quadrupole_coupling_mm_per_s": -9.34, "Vzz_1e21_V_per_m2": 21.3, "asymmetry": 0, "Vzz_axis": "along ⟨111⟩ (towards a neighbouring Te)"}}}, "ground_state": {"method": "r²SCAN", "program": "dft", "energy_above_hull_meV_per_atom": 0, "magnetic_order": "none"}, "notes_on_the_results": {"notes": ["By Löwdin's projections, Sb's valence shell holds 1.79 s and 3.11 p electrons, of which the p orbital along the axis of Vzz holds 0.88 electrons, and the two across it 1.11 each on average. These counts move charge from anions to cations, so they compare only between sites with like neighbours, and to about 0.03 electron. In our tests such counts followed large changes of a gradient, but not always those of about 10%. In a few test crystals an s electron was worth about −19 mm/s of shift, and a p electron +1."]}, "run_times": {"this_property": ["r²SCAN single point with electric field gradients (12 atoms, 686 k-points): 11 s on 16 vCPUs (AMD EPYC).", "r²SCAN single point with electric field gradients (12 atoms, 432 k-points): 33 s on 4 vCPUs (AMD EPYC).", "r²SCAN single point (12 atoms, 432 k-points): 52 s on 4 vCPUs (AMD EPYC).", "Together these used 8.6 vCPU-minutes."]}}